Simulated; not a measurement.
{"formula": "BeCN2", "space_group": "I-4m2", "property": "point defect", "of": {"defect": "N vacancy"}, "method": {"name": "r²SCAN supercell at one k-point, searched from several starting structures in PBEsol, corrected for its size, and set against HSE06's band edges", "program": "VASP 6.6.1, with our DFT code for the band edges and the permittivity, and pydefect 0.10.1 for the correction", "known_error": "Seven anion vacancies' levels were 0.6 eV from measured ones on average; formation energies were 0.5 eV off for Schottky and Frenkel pairs, nearly all in halides, and a like calculation of neutral oxygen vacancies was 0.8 eV off."}, "notes": ["Charges from +3 to −3 were calculated, in a supercell of 80 atoms whose images lie 9.5 Å apart. There, at one mean-value k-point, away from Γ, VASP relaxed 13 defect structures with PBEsol, and then, with r²SCAN, the best at each charge that the defect held. A relaxation stops, often at its first step in the second functional, once it is predicted to gain under 4 meV more in the first or 8 meV in the second, and that gain is counted. One that runs out of steps may have up to 50 meV left. The size correction (after Kumagai and Oba) uses a static permittivity of 4.4 to 10.4 by axis.", "The remaining notes are on the crystal's structure and ground state.", "The gap in r²SCAN is typically 20 to 30% too narrow, by our tests."], "caution": "Some of these results are doubtful; see the notes after them.", "structure": {"cell": {"a": 2.97, "c": 8.571}, "sites": [["Be", "2a", 0, 0, 0], ["C", "2c", 0, 0.5, 0.25], ["N", "4f", 0, 0.5, 0.1076]], "relaxed_in": "r²SCAN", "starting_structure": "a calculated one from the Alexandria database"}, "values": {"host_band_gap_eV": 5.01, "stable_charges": [1, 0, -2, -3], "transition_levels": [{"charges": "+1/0", "above_valence_band_eV": 3.39, "below_conduction_band_eV": 1.62}, {"charges": "0/-2", "above_valence_band_eV": 3.74, "below_conduction_band_eV": 1.26}, {"charges": "-2/-3", "above_valence_band_eV": 4.83, "below_conduction_band_eV": 0.17}], "formation_energy_with_fermi_level_at_valence_band_top_eV": {"+1": 0.58, "0": 3.96, "-1": 7.95, "-2": 11.45, "-3": 16.28}, "formation_energy_with_fermi_level_in_mid_gap_eV": 3.08, "growth_for_these_energies": {"chemical_potentials_from_elements_at_0_K_eV": {"N": -0.09}, "in_equilibrium_with": ["elemental C", "solid Be₃N₂ from the Materials Project"]}, "unpaired_electrons": {"+1": 0, "0": 1, "-2": 1, "-3": 0}, "capture_of_a_carrier": {"charge_before": 0, "captures": "hole", "zero_phonon_line_eV": 3.39, "relaxation_energy_eV": 1.52, "mean_phonon_energy_meV": 113, "huang_rhys_factor": 13.5, "classical_barrier_to_nonradiative_capture_eV": 0.57, "emission_peak_if_radiative_eV": 1.87, "emission_width_at_300_K_eV": 0.99}}, "ground_state": {"method": "r²SCAN", "program": "our DFT code", "energy_above_hull_meV_per_atom": 57, "magnetic_order": "none"}, "notes_on_the_results": {"notes": ["Aligned by the mean electrostatic potential, HSE06's valence-band top lies 0.53 eV below r²SCAN's, and its conduction-band bottom 0.35 eV above r²SCAN's, whose gap is 4.12 eV with the supercell's settings. Unless it is said below, a deep level stays put while those edges move, so its depth changes by that edge's shift.", "The level (0/−2) takes more than one electron at once (negative U), and there the charge −1 lies 0.24 eV higher.", "At a charge of +1, its nearest C (at first 1.22 Å away) moves about 0.3 Å inwards. At a charge of 0, with one unpaired electron and 48% of the atoms' spin on one N, its nearest C (at first 1.22 Å away) moves about 0.55 Å inwards. At a charge of −2, with one unpaired electron and 48% of the atoms' spin on one N, its nearest C (at first 1.22 Å away) moves about 0.05 Å inwards. At a charge of −3, its nearest C (at first 1.22 Å away) moves about 0.15 Å inwards.", "By these energies the crystal can't form from N₂ at 1000 K and 1 bar (−1.03 eV for N), so the growth that needs the least of that gas is taken, whether or not it is the best.", "At a charge of 0 the defect can capture a hole from the valence-band top, which frees 3.39 eV. The atoms then move, by 2.2 amu^½ Å in mass-weighted distance, and give 1.52 eV to phonons, so the emission peaks at 1.87 eV. Of that relaxation, 0.30 eV is the correction for the cell's size, mostly for the ions' polarisation beyond it. The motion and its forces are only those within the cell. By the forces that set off that motion, the phonons' mean energy is 113 meV, and so the Huang–Rhys factor is 14. That makes the band 0.97 eV wide at half its height in the cold, and 0.99 eV at 300 K. The two states' parabolas cross 0.57 eV up, which is the classical barrier to capture without light. Any error in HSE06's gap passes into these energies. Stiff modes rule the phonons' mean energy, so the Huang–Rhys factor is a lower bound. In our tests in GaN, this method's emission peaks were 0.15 to 0.9 eV too low.", "That near the conduction-band bottom, and at so high a charge, (−2/−3) may not lie in the gap at all, given the error of the correction for the cell's size.", "The size correction reaches 2.9 eV, so the energy at a charge of −3 is less sure. The level (−2/−3) lies inside r²SCAN's own conduction band, and would leave the gap if it moved with that edge to HSE06's. By this method, the last electron at a charge of −3 is bound hardly more deeply, if at all, than one that traps itself in the perfect crystal, which gains perhaps 0.74 eV with its self-interaction avoided. So it may belong or pass to the host, and that charge may not be stable. HSE06 often makes so wide a gap too narrow, by a few tenths of an eV or, in the widest, by over 2 eV, so levels may lie further from one edge or both than is given, and one just inside the true gap may be missed. The edges' error also passes into the formation energies of charged states, and of those with a shallow or localised carrier.", "The remaining notes are on the crystal's structure and ground state.", "The crystal lies 57 meV per atom above another structure of this formula, one from our own calculations in space group Cmc2_1."]}, "run_times": {"this_property": ["Our DFT code, r²SCAN single point (4 atoms, 243 k-points): 4 s on 4 vCPUs (AMD EPYC).", "Our DFT code, HSE06 single point with band energies (4 atoms, 147 k-points, bands at 4 k-points): 41 s on 16 vCPUs (AMD EPYC).", "Our DFT code, r²SCAN single point with band energies (4 atoms, 512 k-points, bands at 4 k-points): 4 s on 4 vCPUs (AMD EPYC).", "Our DFT code, r²SCAN DFPT Γ-point phonons, permittivity and Born charges with their ground state (4 atoms, 243 k-points, further k-points of its own for the field's response): 11 s on 4 vCPUs (AMD EPYC).", "pydefect, finite-size charge corrections, 16 runs: 2 to 7 s each on 4 vCPUs (AMD EPYC), summing to 52 s.", "Its runs, timed or not, include those on the perfect crystal, and any on an element, but not those behind its hull of competing phases."]}}